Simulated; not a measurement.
{"formula": "CaCo4P2", "space_group": "P4_2/mnm", "property": "altermagnetism and spin splitting", "method": {"name": "r²SCAN", "program": "dft", "known_error": "Its classing of a given order agreed with a second analysis for all 137 antiferromagnets in our tests, and r²SCAN overstated the largest splitting by 40% in the one metal that we set against photoemission (Yang et al., arXiv:2405.12575)."}, "notes": ["The remaining notes are on the crystal's structure and ground state.", "r²SCAN puts the magnetic metals Cr, Fe and Co too low in energy beside many of their compounds, so one that has been made can seem unstable, most of all where that element is among its competing phases.", "r²SCAN can give a metal moments that are too large, or that the real one lacks, and can choose the wrong order."], "caution": "The crystal's structure or ground state is in some doubt; see the notes after the results.", "structure": {"cell": {"a": 7.038, "c": 3.574}, "sites": [["Ca", "2a", 0, 0, 0], ["Co", "8i", 0.1584, 0.5795, 0], ["P", "4f", 0.2759, 0.2759, 0]], "relaxed_in": "r²SCAN", "starting_structure": "a calculated one from the Alexandria database"}, "values": {"is_altermagnet": true, "largest_spin_moment_within_a_sphere_μB": 1.22, "wave_type": "g", "mean_splitting_in_the_top_1_eV_of_filled_states_eV": 0.017, "mean_splitting_in_the_bottom_1_eV_of_empty_states_eV": 0.034, "largest_splitting_in_those_filled_states_eV": 0.215, "largest_spin_polarisation_of_a_current_percent": 0, "is_clearly_below_other_sorts_of_order": false, "best_other_order_less_best_altermagnet_meV_per_magnetic_atom": 0.3}, "ground_state": {"method": "r²SCAN", "program": "dft", "energy_above_hull_meV_per_atom": 94, "magnetic_order": "antiferromagnetic", "kind_of_order_is_decided_in_this_method": false}, "notes_on_the_results": {"notes": ["In the calculated order, spins are parallel out to 2.51 Å, and opposed in all of the Co–Co pairs at 2.61 Å and in none at 3.57 Å. The real crystal's pattern can be another.", "It is an altermagnet, of g-wave type. No translation or inversion takes one spin's atoms to the other's, but a twofold rotation does. So the two spins' bands are split, with a sign that changes across four surfaces through Γ. Of the orders that were searched, the best that isn't an altermagnet lies within 4 meV per Co of it, which is too close to rank. An order that alternates from cell to cell is no altermagnet. For each of the 5 distinct ways to double the cell, the one that is most like this order was also run, with no atom moved from this order's own relaxed structure. The lowest of those, which alternates across the (100) planes, lies 13 meV per Co higher. The energy that is given for the best other order counts the lowest of the doubled cells too.", "The splittings leave out spin–orbit coupling, and are between each band and the same band of the other spin at its k-point. A mean splitting is over a mesh of 1,009 k-points that is skewed to keep off the planes where symmetry allows no splitting. The largest splitting found in the top 1 eV of the filled states is 0.21 eV, between −0.04 and +0.18 eV from the Fermi level, at a point near k = (0.36, 0.12, 0.3). Bands are paired in order of energy, which understates a splitting where they cross. By its symmetry, a current is unpolarised in every direction. Here k is in the reciprocal axes of the conventional cell.", "The remaining notes are on the crystal's structure and ground state.", "The magnetic order is undecided, since the lowest states are too close to rank with confidence."]}, "run_times": {"this_property": ["r²SCAN single point with band energies (14 atoms, 504 k-points, bands at 504 k-points, spin-polarised): 34 s on 16 vCPUs (AMD EPYC).", "r²SCAN single point, 6 runs (spin-polarised): from 11 s (14 atoms, 320 k-points) to 44 s (28 atoms, 160 k-points) on 16 vCPUs (AMD EPYC), summing to 2.9 min.", "Together these used 56 vCPU-minutes."]}}